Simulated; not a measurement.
{"formula": "CsKSnI4", "space_group": "I4mm", "property": "effective masses", "method": {"name": "r²SCAN+rVV10 without spin–orbit coupling or phonons, as the bare bands' conductivity masses, averaged over each edge's carriers at 300 K", "program": "The DFT code and BoltzTraP2 26.3.1", "known_error": "In our tests against HSE06 with spin–orbit coupling, r²SCAN's mean masses were 8% off for the electrons of 12 semiconductors and 13% off for the holes of nine, which were mostly too light."}, "notes": ["A carrier's mass is the harmonic mean over directions.", "The distance to the next band is the least at one k-point, among the states within 0.1 eV of the edge.", "Spin–orbit coupling on its heavy atoms can change the masses markedly.", "Values are capped at 50 mₑ. A heavier mass is only rough, and the interpolation's noise can make it far too light.", "Coordinates of k are in the reciprocal axes of the conventional cell.", "The remaining notes are on the crystal's structure and ground state.", "With spin–orbit coupling a gap in r²SCAN+rVV10 is usually too narrow, so it needn't be nearer the real one than the gap without."], "caution": "The crystal's structure or ground state is in some doubt; see the notes after the results.", "values": {"electron_mass_mₑ": 0.22, "electron_masses_by_direction_mₑ": {"in the ab plane": 0.15, "along c": 8.8}, "electron_density_of_states_mass_mₑ": 0.79, "effective_density_of_conduction_states_at_300_K_per_cm3": 1.8e+19, "conduction_bottom_at": "zone-boundary point k = (0.5, 0.5, 0)", "distance_to_the_next_conduction_band_eV": 0.0, "hole_mass_mₑ": 0.13, "hole_masses_by_direction_mₑ": {"in the ab plane": 0.089, "along c": "over 50"}, "hole_density_of_states_mass_mₑ": 0.52, "effective_density_of_valence_states_at_300_K_per_cm3": 9.4e+18, "valence_top_at": "zone-boundary point k = (0.5, 0.5, 0)", "distance_to_the_next_valence_band_eV": 1.53}, "structure": {"cell": {"a": 6.089, "c": 18.473}, "sites": [["Cs", "2a", 0, 0, 0], ["K", "2a", 0, 0, 0.272], ["Sn", "2a", 0, 0, 0.6356], ["I", "2a", 0, 0, 0.4614], ["I", "2a", 0, 0, 0.8019], ["I", "4b", 0, 0.5, 0.1417]], "relaxed_in": "r²SCAN+rVV10", "starting_structure": "a calculated one from the Alexandria database"}, "ground_state": {"method": "r²SCAN+rVV10", "program": "dft", "energy_above_hull_meV_per_atom": 75, "magnetic_order": "none"}, "notes_on_the_results": {"notes": ["Holes, whose edge lies at the zone-boundary point k = (0.5, 0.5, 0): 0.089 mₑ in the ab plane and 1200 along c, with a harmonic mean of 0.13. Their density-of-states mass, with all bands and valleys, is 0.52 mₑ. At the edge's own wavevector, the next band lies 1.63 eV lower. Among the states within 0.1 eV of the edge, that vertical distance falls to about 1.53 eV.", "The remaining notes are on the crystal's structure and ground state.", "At its size, the gap in r²SCAN+rVV10 is typically 20 to 40% too narrow, by our tests, and can be under half the real one."]}, "run_times": {"this_property": ["r²SCAN+rVV10 single point with band energies (7 atoms, 32 k-points, bands at 20 k-points): 21 s on 4 vCPUs (Intel Xeon).", "r²SCAN+rVV10 single point with band energies, 5 runs (7 atoms, 32 k-points): from 12 s (bands at 74 k-points) to 47 s (bands at 320 k-points) on 16 vCPUs (Intel Xeon), summing to 2.3 min.", "BoltzTraP2, band interpolation and Boltzmann transport (7 atoms, 3 bands, 521 irreducible k-points): 11 s on 4 vCPUs (AMD EPYC).", "Together these used 39 vCPU-minutes."]}}